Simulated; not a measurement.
{"formula": "CuCrSe2", "space_group": "R3m", "property": "altermagnetism and spin splitting", "method": {"name": "r²SCAN", "program": "dft", "known_error": "Its classing of a given order agreed with a second analysis for all 137 antiferromagnets in our tests, so it is as sure as the calculated order and structure."}, "notes": ["The remaining notes are on the crystal's structure and ground state.", "r²SCAN can choose the wrong magnetic order, or give one to a crystal that really has none."], "caution": "The crystal's structure or ground state is in some doubt; see the notes after the results.", "structure": {"cell": {"a": 3.725, "c": 19.065}, "sites": [["Cu", "3a", 0, 0, 0], ["Cr", "3a", 0, 0, 0.1433], ["Se", "3a", 0, 0, 0.397], ["Se", "3a", 0, 0, 0.8783]], "relaxed_in": "r²SCAN", "starting_structure": "a measured one from the Crystallography Open Database"}, "values": {"is_altermagnet": false, "largest_spin_moment_within_a_sphere_μB": 2.95}, "ground_state": {"method": "r²SCAN", "program": "dft", "energy_above_hull_meV_per_atom": 37, "magnetic_order": "antiferromagnetic"}, "notes_on_the_results": {"notes": ["In the calculated order, spins are parallel out to 6.45 Å, and opposed in all of the Cr–Cr pairs at 6.71 Å and in none at 7.45 Å. The real crystal's pattern can be another.", "It isn't an altermagnet, since a translation takes one spin's atoms to the other's, which makes the two spins' bands the same at every k-point. None of the orders that were searched is one.", "The remaining notes are on the crystal's structure and ground state.", "Learned potentials relaxed some other structures of this formula and put them higher, and DFT didn't calculate them, so one may still be lower.", "Without a U, the gap in r²SCAN of a compound with moments on an open d shell can be several times too narrow."]}}